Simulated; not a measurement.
{"formula": "CuInSn2Se5", "space_group": "Cmc2_1", "property": "Bader charges", "method": {"name": "r²SCAN+rVV10, with Bader's analysis of the density", "program": "our DFT code", "known_error": "In our tests on over 100 crystals, our DFT code's and VASP's mean charges of an element differed by 0.01 e in the median, and by about 0.3 e at most, in perchlorates, where our DFT code's match a calculation with all the electrons."}, "notes": ["Sites are numbered by element in the order of the structure's list, and are given only where an element's atoms differ by 0.05 e or more.", "A Bader charge is not an oxidation state: in a salt it's usually smaller, and in an alloy it also counts how the atoms share the space.", "Our own script averages the atoms' charges, and gives any maximum of the density on a bond between two like atoms of a non-metal or metalloid to those atoms.", "Electrons between the atoms, as in an electride, count as an atom's unless the density has a maximum there.", "The values leave out spin–orbit coupling."], "values": {"mean_charges_e": {"Cu": 0.46, "In": 1.12, "Sn": 1.03, "Se": -0.73}, "charges_of_unlike_sites_e": {"Sn1": 0.93, "Sn2": 1.13, "Se1": -0.69, "Se2": -0.78, "Se3": -0.71, "Se4": -0.77, "Se5": -0.69}, "mean_basin_volumes_Å3": {"Cu": 13.9, "In": 18.6, "Sn": 23.4, "Se": 30.0}}, "structure": {"cell": {"a": 3.802, "b": 18.864, "c": 12.8}, "sites": [["Cu", "4a", 0, 0.0623, 0], ["In", "4a", 0, 0.2797, 0.4377], ["Sn", "4a", 0, 0.3946, 0.8027], ["Sn", "4a", 0, 0.4055, 0.2215], ["Se", "4a", 0, -0.0014, 0.1609], ["Se", "4a", 0, 0.1406, 0.4478], ["Se", "4a", 0, 0.1795, 0.0674], ["Se", "4a", 0, 0.1992, 0.7695], ["Se", "4a", 0, 0.4728, 0.4041]], "relaxed_in": "r²SCAN+rVV10", "starting_structure": "a calculated one from the Alexandria database"}, "ground_state": {"method": "r²SCAN+rVV10", "program": "our DFT code", "energy_above_hull_meV_per_atom": 109, "magnetic_order": "none"}, "run_times": {"this_property": ["Our DFT code, r²SCAN+rVV10 single point with Bader charges (18 atoms, 240 k-points): 54 s on 16 vCPUs (Intel Xeon)."]}}